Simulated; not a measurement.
{"formula": "Cr3(P2O7)2", "space_group": "P-1", "property": "refractive index and optical absorption", "method": {"name": "r²SCAN+U by independent particles, moved to HSE06's gap, without excitons, local fields, phonons or spin–orbit coupling", "program": "dft", "known_error": "We have no test on magnets, and in our tests on 54 other crystals with direct gaps over 1.2 eV, it missed the refractive index measured below the gap by 3% on average."}, "notes": ["In a magnet one shift for all transitions is crude, and those within an ion's own shell, which colour many such crystals, are missing.", "The onsets share the error of HSE06's gap. In our tests on 44 magnetic insulators of 3d metals, HSE06 missed the measured gap, mostly an edge of absorption, by 0.7 eV on average, and was usually too wide.", "The remaining notes are on the crystal's structure and ground state.", "A crystal with this formula and space group has been made, but this one began from another, predicted structure, and needn't have the same arrangement of atoms.", "In our tests on oxides, the gap in r²SCAN with a U missed measured ones by 0.5 eV on average, and was about as often too wide as too narrow.", "r²SCAN+U can choose the wrong magnetic order, or give one to a crystal that really has none."], "caution": "The crystal's structure or ground state is in some doubt; see the notes after the results.", "values": {"refractive_index_at_long_wavelengths": 1.74, "electronic_permittivity": 3.04, "refractive_index_at_589_nm": 1.77, "refractive_index_at_589_nm_by_polarisation": {"at 32° from b": 1.75, "at 23° from a": 1.77, "at 40° from c": 1.79}, "birefringence_at_long_wavelengths": 0.041, "birefringence_at_589_nm": 0.038, "abbe_number": 32, "onset_of_direct_absorption_at_1_per_μm_eV": 3.05, "onset_above_band_gap_eV": 0.03, "onset_of_direct_absorption_at_10_per_μm_eV": 5.76, "direct_absorption_at_589_nm_per_μm": 0, "efficiency_of_an_ideal_solar_cell_0.5_μm_thick_by_direct_absorption_percent": 2.8}, "structure": {"cell": {"a": 5.317, "b": 6.916, "c": 7.201, "alpha": 79.07, "beta": 79.9, "gamma": 71.39}, "sites": [["Cr", "1a", 0, 0, 0], ["Cr", "2i", 0.1901, 0.5138, 0.31], ["P", "2i", 0.2243, 0.7318, 0.6595], ["P", "2i", 0.3283, 0.3459, 0.9131], ["O", "2i", 0.0848, 0.9381, 0.7198], ["O", "2i", 0.0594, 0.6506, 0.5469], ["O", "2i", 0.2269, 0.5871, 0.8606], ["O", "2i", 0.1284, 0.2657, 0.8424], ["O", "2i", 0.3079, 0.3138, 0.1276], ["O", "2i", 0.3827, 0.7191, 0.1807], ["O", "2i", 0.5106, 0.681, 0.564]], "relaxed_in": "r²SCAN+U (U = 1 eV on Cr)", "starting_structure": "a calculated one from the Materials Project"}, "ground_state": {"method": "r²SCAN+U", "program": "dft", "energy_above_hull_meV_per_atom": 95, "magnetic_order": "antiferromagnetic"}, "notes_on_the_results": {"notes": ["Every transition is moved up by 1.46 eV, which makes the least direct gap 3.04 eV, as in HSE06. That is also its band gap, to within 0.02 eV.", "The transition across r²SCAN+U's least direct gap is weak: its Kane energy 2|p|²/m is 0.01 eV, as a mean over polarisations. No transition at that point up to 3.0 eV higher has a mean Kane energy of 1 eV.", "Some polarisation reaches 1 per μm at 3.04 eV, and at 4.92 eV all of them do, a spread of 1.89 eV. The first polarisation lies at 49° from c and the last at 11° from b, 51° apart. In between, the strongest absorption falls back to 0.80 per μm, at 4.62 eV.", "Up to 10 eV, the mean ε₂, smoothed by 0.1 eV, has peaks of 2.1 at 6.8 eV and 2.1 at 8.5 eV.", "Sunlight (AM1.5G) offers 1.7 mA/cm² above the band gap of 3.02 eV, of which a film 500 nm thick on a mirror, with no reflection at its front, absorbs 1.1. With only the radiative loss of a perfect absorber with that gap, a film's efficiency would be 2.8%.", "The remaining notes are on the crystal's structure and ground state.", "The crystal's relaxation moved far from the starting structure.", "Another structure of this formula, one from the Materials Project in space group P-1 too but with its atoms arranged differently, lies 89 meV per atom below the crystal."]}, "run_times": {"this_property": ["HSE06 single point with band energies (42 atoms, 18 k-points, bands at 8 k-points, spin-polarised): 97 s on 16 vCPUs (Intel Xeon).", "r²SCAN+U single point with independent-particle optics (42 atoms, 96 k-points, 24-point k-mesh for the optics, 288 bands, k·p interpolation between the k-points, spin-polarised): 3.0 min on 16 vCPUs (Intel Xeon).", "r²SCAN+U single point with independent-particle optics (42 atoms, 96 k-points, 1 k-point for the optics, 87 empty bands, spin-polarised): 2.2 min on 16 vCPUs (Intel Xeon).", "Together these used 1.8 vCPU-hours."]}}